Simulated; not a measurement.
{"formula": "LaPdGeP", "space_group": "P4/nmm", "property": "relaxed structure and formation energy", "method": {"name": "r²SCAN", "program": "dft", "known_error": "On compounds other than oxides and halides in our tests, it missed measured formation enthalpies by 0.06 eV per atom and volumes by 1.6% on average. Its competing phases and elements may have used any of our builds. Put on one zero, their energies agreed within 0.13 meV per atom in nine of ten, but about one magnetic run in fifty ended in another state."}, "notes": ["A learned potential took the relaxation's first steps, and DFT finished it. No distortion of lower symmetry was looked for, except any that an order of spins or orbitals brings, so the crystal may be unstable against one.", "The hull is built from a list of measured and predicted phases of these elements, in the same method. Most of those were relaxed by a learned potential and then loosely by DFT, which in a few left the potential's cell as it was.", "In our tests the cohesive energies of 22 transition metals missed by 0.4 eV per atom on average, and a compound carries its elements' errors in proportion.", "The states at the Fermi level are averaged over about 0.1 eV.", "Our list of phases has no other structure of this formula, so none was compared."], "values": {"formation_energy_eV_per_atom": -1.073, "energy_above_hull_meV_per_atom": 47, "cohesive_energy_eV_per_atom": 4.9, "band_gap_eV": 0.0, "states_at_fermi_level_per_eV_per_atom": 0.43, "unenhanced_sommerfeld_coefficient_mJ_per_K2_per_mol_of_atoms": 1.01, "density_g_per_cm3": 6.74, "volume_Å3_per_atom": 21.49, "magnetic_order": "none", "dimensions_of_bonding": 3, "is_polar": false, "nearest_neighbours_Å": {"Ge–P": 2.3, "Pd–Ge": 2.49, "La–P": 2.99}, "neighbours": {"La": "5 P (1 at 2.99 and 4 at 3.04 Å) and 4 Ge at 3.44 Å", "Pd": "4 Ge at 2.49 Å and 4 Pd at 2.98 Å", "Ge": "1 P at 2.30 Å, 4 Pd at 2.49 Å and 4 La at 3.44 Å", "P": "1 Ge at 2.30 Å and 5 La (1 at 2.99 and 4 at 3.04 Å) [PGeLa₅ octahedron, angles 79 to 101°]"}, "shortest_distances_of_other_pairs_Å": {"La–Pd": 3.69, "Ge–Ge": 3.99}, "lowest_mixture_of_other_formulas": [{"formula": "PdGe", "space_group": "Pnma", "share_of_atoms": 0.5, "formation_energy_eV_per_atom": -0.418, "structure_is_from": "the Materials Project"}, {"formula": "LaP", "space_group": "Fm-3m", "share_of_atoms": 0.5, "formation_energy_eV_per_atom": -1.823, "structure_is_from": "the Materials Project"}], "energy_above_that_mixture_meV_per_atom": 47}, "structure": {"origin_choice": 2, "cell": {"a": 4.221, "c": 9.65}, "sites": [["La", "2c", 0.25, 0.25, 0.3139], ["Pd", "2a", 0.75, 0.25, 0], ["Ge", "2c", 0.25, 0.25, 0.8628], ["P", "2c", 0.25, 0.25, 0.6241]], "relaxed_in": "r²SCAN", "before_relaxation": {"source": "a calculated one from the Alexandria database", "space_group": "P4/nmm", "origin_choice": 2, "cell": {"a": 4.225, "c": 9.682}, "sites": [["La", "2c", 0.25, 0.25, 0.3146], ["Pd", "2a", 0.75, 0.25, 0], ["Ge", "2c", 0.25, 0.25, 0.8598], ["P", "2c", 0.25, 0.25, 0.6207]]}}, "notes_on_the_results": {"notes": ["Through its 5 P, La shares edges with 8 La, and corners with 4 La (La–P–La 157°). That count leaves out Pd and Ge.", "The formation energy is relative to double hcp La, fcc Pd (ferromagnetic in r²SCAN, unlike the real metal; the moments lower that metal by about 10 meV per Pd atom), diamond Ge and black P (measured enthalpies usually start from red P or else from white P, which lies higher).", "No lower state came from starting with parallel or opposed spins."]}, "run_times": {"relaxation_and_ground_state": ["The learned potential PET-MAD, first guess at the structure, which DFT may not use (8 atoms): 14 s on 4 vCPUs (AMD EPYC).", "r²SCAN single point, 10 runs: from 8 s (8 atoms, 196 k-points, light settings) to 20 s (16 atoms, 98 k-points, spin-polarised, light settings) on 4 vCPUs, summing to 2.1 min.", "r²SCAN single point, 2 runs (16 atoms, spin-polarised, light settings): 11 s (100 k-points) and 11 s (108 k-points) on 16 vCPUs (AMD EPYC).", "r²SCAN relaxation (8 atoms, 256 k-points, 6 steps): 24 s on 4 vCPUs (AMD EPYC).", "r²SCAN single point with band energies (8 atoms, 256 k-points, bands at 144 k-points): 9 s on 16 vCPUs (AMD EPYC).", "Together these used 19 vCPU-minutes."]}}